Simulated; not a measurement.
{"formula": "C11H15NO", "space_group": "P-1", "property": "band gap", "method": {"name": "HSE06, without phonons or spin–orbit coupling, but for the values that name the coupling", "program": "dft", "known_error": "In our tests on crystals of molecules or rare-gas atoms, HSE06's gap was 2 to 4.6 eV narrower than our G₀W₀'s and 3.8 narrower than one measured band gap, though 0.3 above one edge of absorption."}, "notes": ["Coordinates of k are in the reciprocal axes of the conventional cell."], "structure": {"cell": {"a": 4.864, "b": 9.695, "c": 10.447, "alpha": 82.12, "beta": 83.92, "gamma": 77.49}, "sites": [["C", "2i", 0.0063, 0.2022, 0.3012], ["C", "2i", 0.0355, 0.8138, 0.9329], ["C", "2i", 0.0734, 0.1717, 0.5331], ["C", "2i", 0.1435, 0.2221, 0.1638], ["C", "2i", 0.1881, 0.3751, 0.1322], ["C", "2i", 0.2518, 0.2241, 0.6172], ["C", "2i", 0.2867, 0.3647, 0.5972], ["C", "2i", 0.382, 0.1327, 0.7181], ["C", "2i", 0.4256, 0.6783, 0.2216], ["C", "2i", 0.4451, 0.4138, 0.6776], ["C", "2i", 0.4568, 0.819, 0.2018], ["H", "2i", 0.0116, 0.5488, 0.8545], ["H", "2i", 0.0731, 0.9218, 0.9089], ["H", "2i", 0.0701, 0.1954, 0.9697], ["H", "2i", 0.0717, 0.0598, 0.5661], ["H", "2i", 0.1454, 0.7697, 0.4585], ["H", "2i", 0.1906, 0.436, 0.5175], ["H", "2i", 0.2407, 0.7408, 0.933], ["H", "2i", 0.2718, 0.3932, 0.0314], ["H", "2i", 0.3375, 0.3951, 0.1946], ["H", "2i", 0.2984, 0.6409, 0.16], ["H", "2i", 0.3521, 0.1512, 0.1607], ["H", "2i", 0.3855, 0.1879, 0.3747], ["H", "2i", 0.3559, 0.0231, 0.733], ["H", "2i", 0.3551, 0.8912, 0.1238], ["H", "2i", 0.4657, 0.5242, 0.6613], ["O", "2i", 0.2492, 0.7983, 0.678], ["N", "2i", 0.1761, 0.1891, 0.397]], "relaxed_in": "r²SCAN+rVV10", "starting_structure": "a measured one from the Crystallography Open Database"}, "values": {"band_gap_eV": 5.02, "gap_type": "indirect", "valence_top_at": "zone-boundary point k = (0.5, 0.5, 0)", "conduction_bottom_at": "zone-boundary point k = (0, 0.5, 0)", "least_direct_gap_eV": 5.22, "least_direct_gap_at": "zone-boundary point k = (0, 0.5, 0)", "band_gap_with_spin_orbit_eV": 5.02}, "ground_state": {"method": "r²SCAN+rVV10", "program": "dft", "energy_above_hull_meV_per_atom": 106, "band_gap_eV": 4.16, "magnetic_order": "none"}, "notes_on_the_results": {"notes": ["Spin–orbit coupling doesn't change the gap in r²SCAN on this structure, and so is taken not to change HSE06's.", "The remaining notes are on the crystal's structure and ground state.", "Its volume ends 6% smaller than in the measured structure from which it began. The calculation leaves out thermal and zero-point expansion."]}, "run_times": {"this_property": ["HSE06 single point with band energies (56 atoms, 12 k-points, bands at 5 k-points): 28 s on 16 vCPUs (AMD EPYC).", "r²SCAN single point, 2 runs (56 atoms): 6 s (20 k-points) and 17 s (96 k-points) on 16 vCPUs (AMD EPYC).", "r²SCAN single point with band energies, 3 runs (56 atoms, 20 k-points): from 11 s (bands at 15 k-points) to 15 s (bands at 68 k-points) on 16 vCPUs (AMD EPYC), summing to 38 s.", "r²SCAN+SOC single point with band energies (56 atoms, 20 k-points, with a search for the band edges over many further k-points): 19 s on 16 vCPUs (AMD EPYC).", "Together these used 29 vCPU-minutes.", "Of these, the runs added for a study of the band edges with spin–orbit coupling (methods run: r²SCAN, r²SCAN+SOC) used 21 vCPU-minutes.", "A calculation may also rest on runs that weren't added for it."]}}